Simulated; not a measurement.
{"formula": "Cs2ZrBr4F2", "space_group": "C2/m", "property": "Bader charges", "method": {"name": "r²SCAN+rVV10, with Bader's analysis of the density", "program": "our DFT code", "known_error": "In our tests on over 100 crystals, our DFT code's and VASP's mean charges of an element differed by 0.01 e in the median, and by about 0.3 e at most, in perchlorates, where our DFT code's match a calculation with all the electrons."}, "notes": ["A Bader charge is not an oxidation state: in a salt it's usually smaller, and in an alloy it also counts how the atoms share the space.", "Our own script averages the atoms' charges, and gives any maximum of the density on a bond between two like atoms of a non-metal or metalloid to those atoms.", "The remaining notes are on the crystal's structure and ground state.", "The gap of a halide in r²SCAN+rVV10 is typically 25 to 35% too narrow, by our tests."], "structure": {"cell": {"a": 12.199, "b": 7.651, "c": 6.069, "beta": 103.2}, "sites": [["Cs", "4i", 0.3277, 0, 0.6636], ["Zr", "2a", 0, 0, 0], ["Br", "8j", 0.0969, 0.2476, 0.8036], ["F", "4i", 0.1319, 0, 0.2588]], "relaxed_in": "r²SCAN+rVV10", "starting_structure": "a calculated one from the Alexandria database"}, "values": {"mean_charges_e": {"Cs": 0.87, "Zr": 2.52, "Br": -0.69, "F": -0.76}, "mean_basin_volumes_Å3": {"Cs": 37.2, "Zr": 11.6, "Br": 38.2, "F": 18.4}}, "ground_state": {"method": "r²SCAN+rVV10", "program": "our DFT code", "energy_above_hull_meV_per_atom": 55, "magnetic_order": "none"}, "run_times": {"this_property": ["Our DFT code, r²SCAN+rVV10 single point with Bader charges (9 atoms, 147 k-points): 31 s on 4 vCPUs (Intel Xeon)."]}}